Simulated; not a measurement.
{"formula": "Ca2RhZn6", "space_group": "P-3m1", "property": "orbital make-up of the electronic states", "method": {"name": "r²SCAN, with Löwdin's projections of the states", "program": "our DFT code", "known_error": "In our tests on 61 crystals, our DFT code and VASP agreed within 0.05 eV on a centre and 1 point on a share nine times in ten, but another choice of orbitals often changes a share by 10 to 60% of itself, and typically moves a centre by 0.1 eV, or by 0.3 for an early metal's d and 0.7 for a metal's p."}, "notes": ["Our DFT code projects the states on free atoms' orbitals, made orthogonal by Löwdin's method, and our own script averages over energy, so counts and shares are approximate.", "A shell's centre is the mean energy of the middle 80% of its filled states, over all its element's atoms, and its marks are the means around their 10% and 90% points. Its count includes its share of the bonds, so a formally empty shell has one too.", "In our tests against measurement (in arXiv:1505.05245 and arXiv:2007.11150), r²SCAN put the d states of Zn and Cd 1.6 to 3.2 eV too high.", "Energies are from the Fermi level, and states are counted down to −12 eV, or −17 for Zn 3d. A shell may have gaps between its marks, so its centre is a mean and needn't be a level. Weight in a distant band can pull a mark far out, and the centre too.", "Densities of states are of both spins, and are converged to about 5%, except beside narrow peaks and in dips. Those at the Fermi level are averaged over about 0.1 eV, so beside a steep edge they take in its tail.", "The empty d shell of Ca is projected on for the shares, and not for the counts.", "The d shell of Ca is wide enough to take in part of the neighbours' states, so its weight at the Fermi level can be too high."], "caution": "Some of these results are doubtful; see the notes after them.", "structure": {"cell": {"a": 5.609, "c": 5.896}, "sites": [["Ca", "2d", "1/3", "2/3", 0.1379], ["Rh", "1a", 0, 0, 0], ["Zn", "6i", 0.1733, 0.8267, 0.6685]], "relaxed_in": "r²SCAN", "starting_structure": "a calculated one from the Alexandria database"}, "values": {"filled_shells": {"Rh 4d": {"electrons_per_atom": 8.9, "centre_eV": -2.19, "lower_mark_eV": -3.7, "upper_mark_eV": -1.2}, "Zn 3d": {"electrons_per_atom": 10.0, "centre_eV": -7.51, "lower_mark_eV": -7.9, "upper_mark_eV": -7.1}}, "states_at_the_fermi_level_per_eV_per_atom": 0.37, "mean_states_per_eV_per_atom_in_ranges_from_the_fermi_level": {"−1.5 to 0 eV": 0.38, "−0.3 to 0 eV": 0.32, "0 to 0.3 eV": 0.42, "0 to 1.5 eV": 0.41}, "shares_at_the_fermi_level_percent": {"Ca 3d": 26, "Rh 4d": 13, "Zn 3d": 1, "the rest": 59}, "states_at_the_fermi_level_per_eV_per_atom_of_its_element": {"Ca 3d": 0.43, "Rh 4d": 0.44, "Zn 3d": 0.008}}, "ground_state": {"method": "r²SCAN", "program": "our DFT code", "energy_above_hull_meV_per_atom": 36, "magnetic_order": "none"}, "notes_on_the_results": {"notes": ["Within 1.5 eV of the Fermi level the density of states, per eV and atom and averaged over about 0.1 eV, is highest (0.56) at +0.50 eV. Within 1.5 eV of the Fermi level it is lowest (0.30) at −0.25 eV.", "The rest of the states lies in shells that aren't named, such as most elements' outer s, or in no orbital, as between the atoms. At the Fermi level it is so large that the named shells are a poor description. Most metals' empty p shells aren't projected on, so their neighbours' counts and shares take in part of that weight."]}, "run_times": {"this_property": ["Our DFT code, r²SCAN single point with density of states, 2 runs (9 atoms, 294 k-points, 2,156-point k-mesh for the density of states): 12 to 16 s each on 16 vCPUs (AMD EPYC).", "Of these, the runs added for the analysis of the shells (methods run: r²SCAN) used 3.2 vCPU-minutes.", "Of these, the runs added for the analysis of the Fermi level (methods run: r²SCAN) used 4.3 vCPU-minutes.", "A calculation may also rest on runs that weren't added for it."]}}